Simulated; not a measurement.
{"formula": "AgGaS2", "space_group": "I-42d", "property": "point defect", "of": {"defect": "S vacancy"}, "method": {"name": "DD-RSH-CAM supercell at one k-point, with the atoms relaxed from where r²SCAN left them after a search in PBEsol, and corrected for its size, with r²SCAN's changes of energy in a larger supercell of 96 atoms", "program": "VASP 6.6.1, with our DFT code for the band gap and the permittivities, and pydefect 0.10.1 for the correction", "known_error": "Seven anion vacancies' levels were 0.2 eV from measured ones on average; those tests had no larger supercell and no relaxation in the hybrid."}, "notes": ["Only the nearest neighbours are listed, so longer bonds may be left out.", "The remaining notes are on the crystal's structure and ground state.", "r²SCAN puts Cu's and Ag's filled d levels too high, so such a compound's gap is typically 0.6 to 1.1 eV too narrow, and can close."], "caution": "Some of these results are doubtful; see the notes after them.", "structure": {"cell": {"a": 5.756, "c": 10.392}, "sites": [["Ag", "4a", 0, 0, 0], ["Ga", "4b", 0, 0, 0.5], ["S", "8d", 0.2893, 0.25, 0.125]], "relaxed_in": "r²SCAN", "starting_structure": "a calculated one from the Materials Project"}, "values": {"host_band_gap_eV": 2.83, "stable_charges": [2, 0, -1, -2], "transition_levels": [{"charges": "+2/0", "above_valence_band_eV": 1.17, "below_conduction_band_eV": 1.66}, {"charges": "0/-1", "above_valence_band_eV": 2.35, "below_conduction_band_eV": 0.48}, {"charges": "-1/-2", "above_valence_band_eV": 2.8, "below_conduction_band_eV": 0.03}], "capture_of_a_carrier": {"charge_before": -1, "captures": "hole", "zero_phonon_line_eV": 2.35, "relaxation_energy_eV": 0.37, "mean_phonon_energy_meV": 28, "huang_rhys_factor": 13.5, "classical_barrier_to_nonradiative_capture_eV": 2.63, "emission_peak_if_radiative_eV": 1.98, "emission_width_at_300_K_eV": 0.34}}, "ground_state": {"method": "r²SCAN", "program": "our DFT code", "energy_above_hull_meV_per_atom": 0, "magnetic_order": "none"}, "notes_on_the_results": {"notes": ["Charges from +2 to −2 were calculated, in a supercell of 48 atoms whose images lie 10.5 Å apart. There, at one mean-value k-point, away from Γ, VASP relaxed 26 defect structures with PBEsol, and then, with r²SCAN, the best at each charge that the defect held. A relaxation stops, often at its first step in the second functional, once it is predicted to gain under 4 meV more in the first or 8 meV in the second, and that gain is counted. One that runs out of steps may have up to 50 meV left. The size correction (after Kumagai and Oba) uses a static permittivity of 9.0 to 9.1 by axis. Each of two sites of S had its own search through the charges. The numbers here are for the site S, on which the defect costs least in r²SCAN, to within 0.1 eV, in mid-gap.", "VASP then relaxed the perfect cell and six of the defect's structures in DD-RSH-CAM, on the same lattice. The perfect cell's atoms moved by up to 0.02 Å, which gained 0.04 eV, and the defect's structures were given the same moves beforehand. The valence-band top is the perfect cell's highest level, moved by r²SCAN's step from its k-point to the true top. The gap of 2.83 eV is DD-RSH-CAM's by our DFT code on r²SCAN's structure, plus the 0.04 eV by which relaxing widened it at the cell's k-point. DD-RSH-CAM's share of exact exchange falls from 100% at short range to 16% at long range, which is the inverse of the crystal's electronic permittivity, and is half way between at 0.4 Å.", "With r²SCAN, VASP also relaxed the states that are stable or nearly so in a larger supercell, of 96 atoms whose images lie 13.2 Å apart, and corrected them likewise. That changed their energies by +0.02 eV at +2, +0.05 eV at +1, −0.04 eV at 0, +0.01 eV at −1 and +0.06 eV at −2. DD-RSH-CAM wasn't run in that cell, and its energies at those charges are given the same changes.", "As the Fermi level rises through the gap, the defect's charge goes from +2 to 0, then −1, then −2. (+2/0) lies 1.17 eV above the valence-band top and 1.66 eV below the conduction-band bottom. It takes more than one electron at once (negative U), and there the charge +1 lies 0.56 eV higher. (0/−1) lies 2.35 eV above the valence-band top and 0.48 eV below the conduction-band bottom. (−1/−2) lies 2.80 eV above the valence-band top and 0.03 eV below the conduction-band bottom.", "Counting from the valence-band top, the study from r²SCAN's energies, in HSE06's gap of 2.2 eV, has (+2/0) at 0.64 eV; (0/−1) at 1.79 eV; (−1/−2) at 2.24 eV. That puts (+2/0) 1.61 eV, (0/−1) 0.46 eV and (−1/−2) 0.01 eV below HSE06's conduction-band bottom.", "At a charge of +2, its 2 nearest Ga (at first 2.28 Å away) move about 0.7 Å outwards, and its 2 nearest Ag (at first 2.57 Å away) move about 0.4 Å outwards. At a charge of 0, one Ag atom nearby moves 1.1 Å towards the site, and then has 2 S at 2.66 to 2.76 Å, 1 Ag at 2.77 Å and 2 Ga at 2.95 Å, while one other Ag atom moves 1.0 Å towards the site. At a charge of −1, with one unpaired electron and 49% of the atoms' spin on two Ga, one Ag atom nearby moves 1.1 Å towards the site, and then has 2 S at 2.66 to 2.85 Å, 1 Ag at 2.76 Å and 2 Ga at 2.82 to 2.87 Å, while one other Ag atom moves 1.0 Å towards the site. At a charge of −2, one Ag atom nearby moves 1.2 Å towards the site, and then has 2 S at 2.64 to 2.96 Å, 2 Ga at 2.68 to 2.85 Å and 2 Ag at 2.76 to 3.20 Å, while one other Ag atom moves 1.1 Å towards the site.", "The defect's own relaxation in DD-RSH-CAM gained 0.10 eV at +2, 0.07 eV at +1, 0.06 eV at 0, 0.03 eV at −1 and 0.04 eV at −2.", "At a charge of −1 the defect can capture a hole from the valence-band top, which frees 2.35 eV. The atoms then move, by 4.3 amu^½ Å in mass-weighted distance, and give 0.37 eV to phonons, so the emission peaks at 1.98 eV. Of that relaxation, 0.09 eV is the correction for the cell's size, mostly for the ions' polarisation beyond it. The motion and its forces are only those within the cell. By the forces that set off that motion, the phonons' mean energy is 28 meV, and so the Huang–Rhys factor is 14. That makes the band 0.24 eV wide at half its height in the cold, and 0.34 eV at 300 K. The two states' parabolas cross 2.6 eV up, which is the classical barrier to capture without light. Any error in DD-RSH-CAM's gap passes into these energies. Stiff modes rule the phonons' mean energy, so the Huang–Rhys factor is a lower bound. This hybrid's light wasn't checked against measurement.", "That near the conduction-band bottom, and at so high a charge, (−1/−2) may not lie in the gap at all, given the error of the correction for the cell's size.", "The levels on the other site are only for information, and are from r²SCAN's energies in the first supercell, counted from HSE06's valence-band top. On S it costs as much in mid-gap, and has (+2/0) at 0.66 eV; (0/−1) at 1.73 eV; (−1/−2) at 2.16 eV.", "The remaining notes are on the crystal's structure and ground state.", "The crystal's relaxation began in space group Cc with 8 atoms in the primitive cell, and ended within 0.03 Å of the higher symmetry of space group I-42d."]}, "run_times": {"this_property": ["Our DFT code, r²SCAN DFPT permittivity and Born charges with their ground state (8 atoms, 100 k-points, further k-points of its own for the field's response): 32 s on 16 vCPUs (AMD EPYC).", "Our DFT code, RPA@r²SCAN dielectric matrix at one q-point with its ground state (8 atoms, 4 k-points, 718 empty bands, 150 eV screening cutoff): 19 s on 16 vCPUs (AMD EPYC).", "Our DFT code, DD-RSH-CAM single point (8 atoms, 60 k-points): 56 s on 16 vCPUs (AMD EPYC).", "Our DFT code, DD-RSH-CAM's screened stand-in single point with band energies (8 atoms, 60 k-points, bands at 5 k-points): 2.3 min on 16 vCPUs (AMD EPYC).", "Our DFT code, r²SCAN single point, 2 runs (8 atoms): 5 s (60 k-points) and 11 s (245 k-points) on 4 vCPUs (AMD EPYC).", "Our DFT code, HSE06 single point with band energies (8 atoms, 60 k-points, bands at 5 k-points): 75 s on 16 vCPUs (AMD EPYC).", "Our DFT code, r²SCAN single point with band energies (8 atoms, 5×5×5 k-mesh, bands at 4 k-points): 12 s on 4 vCPUs (AMD EPYC).", "Our DFT code, r²SCAN DFPT Γ-point phonons, permittivity and Born charges with their ground state (8 atoms, 100 k-points, further k-points of its own for the field's response): 51 s on 16 vCPUs (AMD EPYC).", "pydefect, finite-size charge corrections, 51 runs: 2 to 3 s each on 4 vCPUs (AMD EPYC), summing to 1.9 min.", "Its runs, timed or not, include those on the perfect crystal, and the semilocal search for the defect's structures."]}}